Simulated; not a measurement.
{"formula": "Ba2YSbO6", "space_group": "Fm-3m", "property": "point defect", "of": {"defect": "Sb vacancy"}, "method": {"name": "DD-RSH-CAM supercell at one k-point, with the atoms held where r²SCAN left them after a search in PBEsol, and corrected for its size", "program": "VASP 6.6.1, with our DFT code for the band gap and the permittivities, and pydefect 0.10.1 for the correction", "known_error": "This sort of defect wasn't checked systematically, but donors' levels deeper than 0.1 eV were 0.4 eV from measured ones on average, and anion vacancies' 0.2 eV."}, "notes": ["The remaining notes are on the crystal's structure and ground state.", "The gap in r²SCAN is typically 20 to 30% too narrow, by our tests."], "caution": "Some of these results are doubtful; see the notes after them.", "structure": {"cell": {"a": 8.434}, "sites": [["Ba", "8c", 0.25, 0.25, 0.25], ["Y", "4a", 0, 0, 0], ["Sb", "4b", 0.5, 0.5, 0.5], ["O", "24e", 0.2639, 0, 0]], "relaxed_in": "r²SCAN", "starting_structure": "a calculated one from the Materials Project"}, "values": {"stable_charges": null, "transition_levels": null}, "ground_state": {"method": "r²SCAN", "program": "our DFT code", "energy_above_hull_meV_per_atom": 0, "magnetic_order": "none"}, "notes_on_the_results": {"notes": ["Charges from +3 to −5 were calculated, in a supercell of 60 atoms whose images lie 10.3 Å apart. There, at one mean-value k-point, away from Γ, VASP relaxed 66 defect structures with PBEsol, and then, with r²SCAN, the best at each charge that the defect held. A relaxation stops, often at its first step in the second functional, once it is predicted to gain under 4 meV more in the first or 8 meV in the second, and that gain is counted. One that runs out of steps may have up to 50 meV left. The size correction (after Kumagai and Oba) uses a static permittivity of 22.", "VASP then ran DD-RSH-CAM on ten of the defect's structures and on the perfect cell, with the atoms held. Those are the states that were stable in r²SCAN or might become so, and the hybrid hasn't tested any other charge. The valence-band top is the perfect cell's highest level, moved by r²SCAN's step from its k-point to the true top, and the gap of 7.2 eV is DD-RSH-CAM's by our DFT code. These values leave out spin–orbit coupling, which hardly changes the ground state's gap. DD-RSH-CAM's share of exact exchange falls from 100% at short range to 25% at long range, which is the inverse of the crystal's electronic permittivity, and is half way between at 0.3 Å.", "Its levels in DD-RSH-CAM aren't settled, since not every run finished soundly.", "Counting from the valence-band top, the study from r²SCAN's energies, in HSE06's gap of 5.7 eV, has (+3/+2) at 0.68 eV; (+2/0) at 1.59 eV; (0/−1) at 1.63 eV; (−1/−4) at 2.30 eV; (−4/−5) at 2.54 eV. That puts (+3/+2) 5.04 eV, (+2/0) 4.13 eV, (0/−1) 4.09 eV, (−1/−4) 3.42 eV and (−4/−5) 3.18 eV below HSE06's conduction-band bottom. That study's energy at a charge of −4 isn't plain r²SCAN's, whose self-interaction tends to spread a carrier. The trapped hole's energy is taken from its orbital, as calculated in the same structure without that carrier. Not all of that study's levels are settled.", "These further numbers aren't settled. By DD-RSH-CAM's own states, at +3, +2, 0, −1, −2, −3, −4 and −5, (+3/+2) lies 0.32 eV above the valence-band top, (+2/−1) lies 2.57 eV above the valence-band top, (−1/−4) lies 3.26 eV above the valence-band top and (−4/−5) lies 3.38 eV above the valence-band top."]}, "run_times": {"this_property": ["Our DFT code, r²SCAN DFPT permittivity and Born charges with their ground state (10 atoms, 4×4×4 k-mesh, further k-points of its own for the field's response): 9 s on 4 vCPUs (AMD EPYC 9R45).", "Our DFT code, RPA@r²SCAN dielectric matrix at one q-point with its ground state (10 atoms, 4 k-points, 1,346 empty bands, 150 eV screening cutoff): 13 s on 16 vCPUs (AMD EPYC).", "Our DFT code, DD-RSH-CAM single point (10 atoms, 4×4×4 k-mesh): 26 s on 16 vCPUs (AMD EPYC).", "Our DFT code, DD-RSH-CAM's screened stand-in single point with band energies (10 atoms, 4×4×4 k-mesh, bands at 1 k-point): 24 s on 16 vCPUs (AMD EPYC).", "Our DFT code, HSE06 single point with band energies (10 atoms, 4×4×4 k-mesh, bands at 1 k-point): 16 s on 16 vCPUs (AMD EPYC).", "Our DFT code, r²SCAN single point with band energies (10 atoms, 5×5×5 k-mesh, bands at 4 k-points): 8 s on 4 vCPUs (Intel Xeon).", "Our DFT code, r²SCAN DFPT Γ-point phonons, permittivity and Born charges with their ground state (10 atoms, 4×4×4 k-mesh, further k-points of its own for the field's response): 40 s on 4 vCPUs (AMD EPYC).", "pydefect, finite-size charge corrections, 89 runs: 2 to 6 s each on 4 vCPUs, summing to 4.3 min.", "Its runs, timed or not, include those on the perfect crystal, and the semilocal search for the defect's structures."]}}